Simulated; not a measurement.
{"formula": "MgAlF6", "space_group": "Fm-3m", "property": "optical response and colour of a metal", "method": {"name": "r²SCAN", "program": "dft", "known_error": "In our tests on 21 metals, its reflectance near 633 nm missed the measured one by 4 percentage points in the median, but by 19 to 28 in copper, TiN and AuAl₂, and in an earlier test by 38 in VN."}, "notes": ["The spectrum is that of independent particles, without local fields or spin–orbit coupling. The free electrons' damping isn't calculated, but taken as 0.1 eV. The transitions between bands are smeared by 0.1 eV, and their lifetimes, which would smooth peaks and dips, are left out.", "A reflectance is a flat surface's at normal incidence, and the colour is that of its mirror reflection in daylight. They and ε are means over polarisations. The film is free-standing and has that mean ε, and the sunlight is AM1.5G. The sphere is far smaller than the wavelength, and a value for a range is a mean over photon energy.", "These are the figures of the magnetic order that is given, and can change much with that order. The plasma energy and colour can be far off if the moments are false.", "The lowest plasmon is taken as the first energy at which ε₁ rises through zero with an ε₂ under 2, or under 5 if that zero is sharp. The strongest peak of energy loss can lie far higher.", "The remaining notes are on the crystal's structure and ground state.", "r²SCAN can give a metal moments that are too large, or that the real one lacks, and can choose the wrong order."], "caution": "The crystal's structure or ground state is in some doubt; see the notes after the results.", "structure": {"cell": {"a": 7.504}, "sites": [["Mg", "4a", 0, 0, 0], ["Al", "4b", 0.5, 0.5, 0.5], ["F", "24e", 0.2615, 0, 0]], "relaxed_in": "r²SCAN", "starting_structure": "a calculated one from the Alexandria database"}, "values": {"unscreened_plasma_energy_of_free_electrons_eV": 1.6, "lowest_plasmon_eV": 1.47, "interband_onset_eV": null, "width_of_clear_window_above_plasmon_eV": 16.06, "reflectance_percent": {"450 nm": 0, "550 nm": 3, "633 nm": 0, "650 nm": 0}, "permittivity_at_633_nm": {"ε1": 1.0, "ε2": 0.25}, "interband_ε2": {"0.5 eV": 3.2, "0.75 eV": 1.9, "1 eV": 0.36, "1.25 eV": 0.19, "1.5 eV": 0.05, "2 eV": 0.27, "3 eV": 0.12, "5 eV": 0.0}, "colour_CIELAB": {"L*": 14, "a*": -10, "b*": 20, "C*": 22}, "sunlight_absorbed_by_an_opaque_piece_percent": 72, "daylight_through_a_10_nm_film_percent": 96, "absorption_of_a_small_sphere_in_water_um2_per_um3": {"400 to 700 nm": 2.4, "700 to 1350 nm": 12}, "mean_interband_ε2_from_800_to_2500_nm": 0.95}, "ground_state": {"method": "r²SCAN", "program": "dft", "energy_above_hull_meV_per_atom": 119, "magnetic_order": "ferromagnetic"}, "notes_on_the_results": {"notes": ["The DFT code found the electrons' ground state again for the spectrum, with its own PAW datasets, at the structure that an earlier build had relaxed. Its warning of lost_moment is only that some moments ended smaller than they began. We checked that they keep the ground state's order, and roughly its sizes. The spectrum's ε₁ includes, at each photon energy, the part from the empty bands above those that are summed, and from the atoms' cores where their datasets allow that.", "With the transitions between bands, the lowest plasmon lies at 1.47 eV, where the mean ε₁ rises through zero and ε₂, with the free electrons' part, is 0.13.", "Up to 8 eV, the mean ε₂ of the transitions between bands has local peaks of 0.66 at 2.2 eV and 0.15 at 3.2 eV. It is already over 1 at 0.3 eV, the lowest energy that is looked at, so no onset is given. But it falls under 1 higher up. Counting only energies below 5 eV, it stays there longest from 0.86 eV, and that stretch ends at 17.53 eV. It stays under 1 from the plasmon up to 17.53 eV, which is a clear window of 16.06 eV.", "Between 0.5 and 5 eV, a small sphere of it in water absorbs with its most prominent peak at 0.91 eV, where its cross-section for each volume is 94 μm² per μm³ and ε is −3.3 + 0.98i. The sphere's plasmon needs ε₁ near −3.5 and a small ε₂.", "The remaining notes are on the crystal's structure and ground state.", "The crystal's carriers and moments are those of holes in its anions' p bands. A functional without exact exchange spreads such holes too far, and so can a hybrid on the same symmetric structure. A real crystal would probably trap them, on single anions or in bonds between two, and not be a magnetic metal."]}, "run_times": {"this_property": ["r²SCAN single point with independent-particle optics (8 atoms, 1,024 k-points, 34 empty bands, k·p interpolation between the k-points, spin-polarised): 13 s on 16 vCPUs (Intel Xeon)."]}}